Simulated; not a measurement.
{"formula": "CaAg2", "space_group": "Imma", "property": "relaxed structure and formation energy", "method": {"name": "r²SCAN", "program": "dft", "known_error": "On alloys and other crystals with few anions or none in our tests, it missed measured formation enthalpies by 0.05 eV per atom and volumes by 1.5% on average."}, "notes": ["A learned potential took the relaxation's first steps, and DFT finished it. No distortion of lower symmetry was looked for, except any that an order of spins or orbitals brings, so the crystal may be unstable against one.", "The hull is built from a list of measured and predicted phases of these elements, in the same method. Most of those were relaxed by a learned potential and then loosely by DFT, which in a few left the potential's cell as it was.", "In our tests the cohesive energies of 22 transition metals missed by 0.4 eV per atom on average, and a compound carries its elements' errors in proportion.", "The states at the Fermi level are averaged over about 0.1 eV.", "The formation energy is relative to fcc Ca and fcc Ag."], "values": {"formation_energy_eV_per_atom": -0.28, "energy_above_hull_meV_per_atom": 0, "cohesive_energy_eV_per_atom": 2.89, "band_gap_eV": 0.0, "states_at_fermi_level_per_eV_per_atom": 0.36, "unenhanced_sommerfeld_coefficient_mJ_per_K2_per_mol_of_atoms": 0.84, "density_g_per_cm3": 6.15, "volume_Å3_per_atom": 23.01, "magnetic_order": "none", "dimensions_of_bonding": 3, "is_polar": false, "nearest_neighbours_Å": {"Ag–Ag": 2.74, "Ca–Ag": 3.22}, "neighbours": {"Ca": "12 Ag at 3.22 to 3.43 Å and 2 Ca at 3.70 Å", "Ag": "4 Ag (3 at 2.74 and 1 at 2.88 Å) and 6 Ca at 3.22 to 3.43 Å"}, "lowest_mixture_of_other_formulas": [{"formula": "Ca2Ag7", "space_group": "Cmcm", "share_of_atoms": 0.6, "formation_energy_eV_per_atom": -0.218, "structure_is_from": "the Materials Project"}, {"formula": "CaAg", "space_group": "Cmcm", "share_of_atoms": 0.4, "formation_energy_eV_per_atom": -0.306, "structure_is_from": "the Materials Project"}], "energy_above_that_mixture_meV_per_atom": -27}, "measured": ["The measured enthalpy of formation is −0.25 eV per atom, by solution calorimetry, taken here to be of the form with space group Imma (quoted by Antonyshyn et al., Science and Technology of Advanced Materials, 2019).", "A measured enthalpy of formation is usually for about 298 K, and from the elements in their standard states. It includes zero-point motion and the heat that the compound and its elements take up from 0 K, which a calculated formation energy leaves out.", "Measured: formation enthalpy -72 kJ/mol (by solution calorimetry).", "Measured: formation enthalpy -72.31 kJ/mol (KHg2 type, solution calorimetry).", "Measured: volume 23.05 Å³/atom (diffraction)."], "structure": {"cell": {"a": 4.697, "b": 7.239, "c": 8.12}, "sites": [["Ca", "4e", 0, 0.25, 0.0459], ["Ag", "8h", 0, 0.0508, 0.6627]], "relaxed_in": "r²SCAN", "before_relaxation": {"source": "a calculated one from the Materials Project", "space_group": "Imma", "cell": {"a": 4.657, "b": 7.239, "c": 8.21}, "sites": [["Ca", "4e", 0, 0.25, 0.0463], ["Ag", "8h", 0, 0.0507, 0.6614]]}}, "notes_on_the_results": {"notes": ["Learned potentials relaxed some other structures of this formula and put them higher, and DFT didn't calculate them, so one may still be lower. The nearest are in space groups P6/mmm and Cmcm, and are estimated to lie about 30 and 60 meV per atom higher.", "The relaxed crystal is itself among the listed phases, one from the Materials Project, and the Materials Project or the COD lists a sample in its space group.", "No lower state came from starting with parallel spins."]}, "run_times": {"relaxation_and_ground_state": ["r²SCAN single point, 5 runs (6 atoms): from 3 s (256 k-points, light settings) to 25 s (256 k-points, spin-polarised, light settings) on 4 vCPUs (AMD EPYC), summing to 61 s.", "r²SCAN relaxation (6 atoms, 288 k-points, 4 steps): 18 s on 4 vCPUs (AMD EPYC).", "r²SCAN single point with band energies (6 atoms, 360 k-points, bands at 249 k-points): 12 s on 16 vCPUs (AMD EPYC).", "Together these used 8.5 vCPU-minutes."]}}